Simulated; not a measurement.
{"material": "amorphous Sc₀.₉Al₀.₁O₁.₅ on monolayer MoS₂", "family": "amorphous insulators on monolayer channels", "design": {"channel": "MoS2", "host": "Sc", "guest": "Al", "share": 0.1, "nitrogen": 0}, "what": "one cell of amorphous Sc₀.₉Al₀.₁O₁.₅", "formula": "Al4Sc38O63", "method": "Quenched from the melt with the learned potential PET-MAD, which also gave the vibrations, and relaxed with its cell in r²SCAN (our DFT code). The gap with vibrations is from one snapshot, so its difference from the gap at rest is noisy. A gap is at Γ. It passes over one filled level for every 20 anions, and up to as many empty ones that are spread over fewer than ten atoms. Our DFT code is version 0.2.0, and VASP is version 6.6.1, in our patched build r10. PET-MAD gives forces in two ways, as the gradient of its energy and by a quicker direct prediction, which needn't agree with it. This cell was quenched with the gradient, and the glasses in the method's own check against measurements with the direct forces. The optical permittivity is from r²SCAN in VASP.", "check_against_measurements": {"summary": "This method failed its check, against 20 barriers for holes by photoemission on MoS₂ and WS₂ of one or more layers. A change of insulator was 1.31 eV off (root mean square), where 0.5 was allowed and predicting no change gives 1.28. The values were 1.0 eV off, and the worst, one each of TiO₂ and ZnO, 2.5 eV. Three changes of channel on silica were 0.95 eV off, against 0.57. Six conduction edges by internal photoemission were from 0.4 eV too low to 1.4 eV too high. These figures are from before hydrogen was tethered to the anions in the melt. The channel's gap, which the barrier for electrons subtracts, is unchecked, as are the density, the permittivity and the bonds.", "properties": {}}, "caveats": ["By our own rule, a cell is partly crystallised if its cations' strongest Bragg peak is over half a perfect crystal's. Glassy ones have 0.15 to 0.4 of it, and some lie between.", "The hybrid's gaps of these glasses can miss those of real films by about 2 eV either way. Silica's is 9.9 eV against a measured 8.9 (Afanas'ev and Stesmans, 2000)."], "quench_ps": 14.1, "partly_crystallised": false, "density_g_cm3": 3.6, "optical_permittivity_zz": 3.974, "gap_ev": {"r2scan": 4.47, "hse06": 5.663, "dielectric_dependent_pbe0": 6.438, "dielectric_dependent_pbe0_with_vibrations": 5.844}, "cations": {"Al": {"anions_around": 4.0, "median_bond_angstrom": 1.771}, "Sc": {"anions_around": 5.763, "median_bond_angstrom": 2.101}}, "largest_force_left_ev_angstrom": 0.041, "structure_from_learned_potential": {"lattice_angstrom": [[10.948, 0.0, 0.0], [0.0, 10.948, 0.0], [0.0, 0.0, 10.948]], "sites_fractional": [["O", 0.5766, 0.1947, 0.7388], ["Sc", 0.7144, 0.0311, 0.3348], ["O", 0.7866, 0.8816, 0.2574], ["O", 0.6732, 0.394, 0.3116], ["O", 0.9176, 0.3855, 0.3783], ["O", 0.5874, 0.3288, 0.0716], ["Sc", 0.4719, 0.006, 0.4693], ["Sc", 0.3145, 0.4672, 0.5187], ["Sc", 0.4188, 0.5631, 0.769], ["Sc", 0.9019, 0.7455, 0.2982], ["Sc", 0.0467, 0.2828, 0.6095], ["Sc", 0.6264, 0.5538, 0.4127], ["Sc", 0.761, 0.3021, 0.4553], ["O", 0.1143, 0.3588, 0.7874], ["O", 0.3901, 0.1609, 0.2083], ["O", 0.6874, 0.1217, 0.9397], ["Sc", 0.2197, 0.8818, 0.266], ["O", 0.5814, 0.6572, 0.723], ["O", 0.0702, 0.7937, 0.9558], ["Sc", 0.0668, 0.1895, 0.8763], ["O", 0.8347, 0.8827, 0.9472], ["O", 0.9997, 0.572, 0.9341], ["Sc", 0.5096, 0.0261, 0.1252], ["Al", 0.2305, 0.4136, 0.2108], ["O", 0.2571, 0.7169, 0.1561], ["O", 0.8221, 0.0494, 0.747], ["O", 0.2945, 0.7658, 0.4001], ["O", 0.8167, 0.7547, 0.6755], ["O", 0.3926, 0.4235, 0.1979], ["Sc", 0.0921, 0.6529, 0.0869], ["Sc", 0.7694, 0.2146, 0.0735], ["Sc", 0.3555, 0.6265, 0.2946], ["O", 0.573, 0.8546, 0.0625], ["Sc", 0.4417, 0.9907, 0.7841], ["O", 0.8511, 0.1378, 0.3951], ["O", 0.1826, 0.4906, 0.0818], ["O", 0.1197, 0.4544, 0.5631], ["O", 0.2043, 0.2497, 0.9861], ["Sc", 0.3987, 0.7776, 0.0491], ["O", 0.4152, 0.4103, 0.9143], ["Sc", 0.5266, 0.2551, 0.9079], ["O", 0.5842, 0.1848, 0.4449], ["Sc", 0.4738, 0.2503, 0.595], ["Sc", 0.4997, 0.4905, 0.0645], ["O", 0.3403, 0.9367, 0.1325], ["Sc", 0.2503, 0.0973, 0.0703], ["O", 0.3249, 0.6333, 0.6211], ["Al", 0.9575, 0.7748, 0.5946], ["O", 0.3582, 0.8511, 0.8774], ["O", 0.6942, 0.3946, 0.8296], ["Al", 0.331, 0.7794, 0.5579], ["O", 0.2377, 0.5934, 0.8394], ["O", 0.7482, 0.6338, 0.2595], ["Sc", 0.0783, 0.533, 0.7346], ["O", 0.9996, 0.9251, 0.5507], ["O", 0.103, 0.172, 0.4672], ["O", 0.543, 0.9446, 0.3053], ["O", 0.4518, 0.5399, 0.4233], ["O", 0.6454, 0.1396, 0.1983], ["O", 0.0463, 0.7192, 0.7177], ["Sc", 0.1987, 0.78, 0.817], ["O", 0.4091, 0.4076, 0.6648], ["O", 0.3805, 0.093, 0.6307], ["O", 0.9024, 0.494, 0.7266], ["O", 0.7067, 0.9696, 0.5185], ["O", 0.6141, 0.9062, 0.7993], ["Sc", 0.8314, 0.4741, 0.2343], ["Sc", 0.5232, 0.2809, 0.2618], ["Sc", 0.1725, 0.0241, 0.579], ["Sc", 0.6481, 0.8112, 0.6036], ["O", 0.145, 0.2878, 0.2491], ["O", 0.9669, 0.6827, 0.4625], ["Sc", 0.8655, 0.0492, 0.5722], ["Sc", 0.2591, 0.1744, 0.3494], ["O", 0.2924, 0.0038, 0.4195], ["Sc", 0.8643, 0.4482, 0.9166], ["O", 0.1054, 0.0349, 0.97], ["Sc", 0.623, 0.7409, 0.8963], ["O", 0.8399, 0.3848, 0.0871], ["O", 0.8617, 0.2446, 0.6092], ["O", 0.1409, 0.0522, 0.2287], ["Sc", 0.9141, 0.7283, 0.8612], ["Sc", 0.7631, 0.2283, 0.7695], ["O", 0.6369, 0.7318, 0.4413], ["Sc", 0.6274, 0.7822, 0.2468], ["O", 0.6911, 0.4499, 0.5507], ["O", 0.4676, 0.8655, 0.5851], ["O", 0.8969, 0.2588, 0.8964], ["O", 0.3595, 0.295, 0.4426], ["O", 0.5005, 0.6547, 0.1863], ["O", 0.2141, 0.5109, 0.3421], ["Sc", 0.0026, 0.1737, 0.2855], ["O", 0.2345, 0.8695, 0.6546], ["O", 0.9065, 0.11, 0.1393], ["O", 0.0392, 0.8237, 0.2005], ["Sc", 0.0421, 0.5212, 0.4067], ["Sc", 0.2311, 0.4161, 0.9252], ["Al", 0.7398, 0.986, 0.8662], ["O", 0.4817, 0.6378, 0.9452], ["O", 0.9851, 0.5857, 0.2321], ["O", 0.0906, 0.1302, 0.7031], ["Sc", 0.9822, 0.9453, 0.0653], ["O", 0.4293, 0.0972, 0.9479], ["O", 0.762, 0.6254, 0.9029], ["Sc", 0.7258, 0.5351, 0.7106]]}, "structure_after_r2scan": {"lattice_angstrom": [[10.903, 0.103, 0.132], [0.103, 11.032, -0.219], [0.132, -0.219, 10.837]], "sites_fractional": [["O", 0.5717, 0.2134, 0.7407], ["Sc", 0.7158, 0.031, 0.3285], ["O", 0.7891, 0.8777, 0.2502], ["O", 0.6723, 0.3913, 0.3078], ["O", 0.9193, 0.3759, 0.3709], ["O", 0.5843, 0.3177, 0.0712], ["Sc", 0.4729, 0.0055, 0.4714], ["Sc", 0.3114, 0.469, 0.5184], ["Sc", 0.4205, 0.5658, 0.7726], ["Sc", 0.9033, 0.7427, 0.3009], ["Sc", 0.0373, 0.2892, 0.6186], ["Sc", 0.624, 0.5571, 0.4096], ["Sc", 0.7579, 0.3031, 0.4534], ["O", 0.1091, 0.3609, 0.7953], ["O", 0.3885, 0.1589, 0.2048], ["O", 0.6808, 0.1239, 0.9346], ["Sc", 0.2162, 0.8825, 0.269], ["O", 0.5818, 0.6601, 0.7172], ["O", 0.073, 0.7953, 0.9604], ["Sc", 0.0659, 0.1886, 0.8815], ["O", 0.8387, 0.8954, 0.9445], ["O", 0.9983, 0.5779, 0.9325], ["Sc", 0.5082, 0.0174, 0.1275], ["Al", 0.2339, 0.4125, 0.2118], ["O", 0.2576, 0.7133, 0.1601], ["O", 0.8182, 0.0504, 0.7394], ["O", 0.2917, 0.7705, 0.408], ["O", 0.8209, 0.7609, 0.6766], ["O", 0.3953, 0.4248, 0.1996], ["Sc", 0.0944, 0.6508, 0.0856], ["Sc", 0.7653, 0.2189, 0.069], ["Sc", 0.3534, 0.6273, 0.2982], ["O", 0.5735, 0.8467, 0.0622], ["Sc", 0.4265, 0.9683, 0.7743], ["O", 0.8501, 0.1357, 0.3927], ["O", 0.1815, 0.4854, 0.0851], ["O", 0.1209, 0.4508, 0.5635], ["O", 0.2129, 0.2443, 0.9826], ["Sc", 0.4005, 0.7672, 0.0534], ["O", 0.4194, 0.4039, 0.9165], ["Sc", 0.5103, 0.2355, 0.9156], ["O", 0.5847, 0.1857, 0.4463], ["Sc", 0.4679, 0.252, 0.5975], ["Sc", 0.5071, 0.4839, 0.0632], ["O", 0.3389, 0.9307, 0.1345], ["Sc", 0.2513, 0.0919, 0.067], ["O", 0.3133, 0.6436, 0.6353], ["Al", 0.9634, 0.7766, 0.5961], ["O", 0.3695, 0.8278, 0.8763], ["O", 0.7072, 0.4077, 0.8217], ["Al", 0.3316, 0.7817, 0.5649], ["O", 0.2388, 0.5907, 0.8535], ["O", 0.7502, 0.6313, 0.2599], ["Sc", 0.0857, 0.5353, 0.7387], ["O", 0.0067, 0.9225, 0.5487], ["O", 0.0987, 0.1743, 0.47], ["O", 0.544, 0.9443, 0.3036], ["O", 0.4485, 0.5485, 0.4302], ["O", 0.643, 0.134, 0.1946], ["O", 0.0523, 0.7212, 0.7168], ["Sc", 0.2028, 0.7747, 0.8191], ["O", 0.3992, 0.4128, 0.6658], ["O", 0.3802, 0.0961, 0.6306], ["O", 0.9134, 0.4921, 0.7157], ["O", 0.7085, 0.9692, 0.513], ["O", 0.6122, 0.9077, 0.7959], ["Sc", 0.8339, 0.4722, 0.2336], ["Sc", 0.5203, 0.2786, 0.2634], ["Sc", 0.1721, 0.0277, 0.5793], ["Sc", 0.6532, 0.8156, 0.6032], ["O", 0.1492, 0.2898, 0.2519], ["O", 0.9659, 0.6793, 0.464], ["Sc", 0.8674, 0.0504, 0.565], ["Sc", 0.257, 0.1751, 0.3506], ["O", 0.2929, 0.0069, 0.4185], ["Sc", 0.868, 0.4497, 0.9093], ["O", 0.1062, 0.034, 0.9683], ["Sc", 0.619, 0.7431, 0.8907], ["O", 0.8251, 0.3938, 0.0783], ["O", 0.8545, 0.2458, 0.608], ["O", 0.1371, 0.0521, 0.2286], ["Sc", 0.9159, 0.7361, 0.8633], ["Sc", 0.7557, 0.2306, 0.7699], ["O", 0.6357, 0.7354, 0.4388], ["Sc", 0.6301, 0.7791, 0.2448], ["O", 0.6974, 0.4602, 0.5431], ["O", 0.468, 0.8681, 0.5897], ["O", 0.8928, 0.2571, 0.8953], ["O", 0.3616, 0.2979, 0.4381], ["O", 0.5022, 0.6518, 0.1899], ["O", 0.2139, 0.5134, 0.3457], ["Sc", 0.0012, 0.1821, 0.2881], ["O", 0.2457, 0.8858, 0.6719], ["O", 0.9061, 0.1194, 0.1382], ["O", 0.0392, 0.8224, 0.2042], ["Sc", 0.0399, 0.5152, 0.4082], ["Sc", 0.2354, 0.4106, 0.9251], ["Al", 0.7389, 0.9876, 0.8599], ["O", 0.4908, 0.6274, 0.9465], ["O", 0.9874, 0.5821, 0.2334], ["O", 0.0848, 0.1355, 0.704], ["Sc", 0.9837, 0.948, 0.0707], ["O", 0.4212, 0.0778, 0.9451], ["O", 0.7653, 0.6356, 0.8949], ["Sc", 0.7357, 0.5421, 0.7061]]}, "run_times": ["r²SCAN and HSE06 on the channel in our DFT code, 2 runs (3 to 12 atoms): 8 to 30 s each on 16 vCPUs (AMD EPYC, Intel Xeon).", "melt and quench of the film with PET-MAD, 16 runs (132 atoms): 1,525 to 1,993 s each on 4 vCPUs (AMD EPYC).", "relaxation of the sheet on the film with PET-MAD and D3, 16 runs (168 atoms): 398 to 735 s each on 4 vCPUs (AMD EPYC).", "r²SCAN+rVV10 relaxation of the stack in our DFT code, 16 runs (168 atoms): 62 to 226 s each on 16 vCPUs (AMD EPYC, Intel Xeon).", "melt, quench and vibrations of the glass with PET-MAD, on its energy's gradient, 6 runs (105 atoms): 2,249 to 2,988 s each on 4 vCPUs (Intel Xeon).", "r²SCAN relaxation of the glass in our DFT code, 6 runs (105 atoms): 82 to 464 s each on 16 vCPUs (AMD EPYC, Intel Xeon).", "levels of the glass in our DFT code, once with HSE06 and twice with dielectric-dependent PBE0, 6 runs (105 atoms): 220 to 344 s each on 16 vCPUs (AMD EPYC)."]}